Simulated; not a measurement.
{"formula": "TiBO3", "space_group": "C2/c", "property": "Raman spectrum", "method": {"name": "harmonic modes at Γ, from force constants by displacements in r²SCAN+U", "program": "The DFT code, with our own scripts for the modes and their symmetries", "known_error": "In our tests on 11 magnets with a gap, ten of them with a U, half of 62 measured Raman lines were met within 1.2%, and nine in ten within 3.8%."}, "notes": ["Only a few kinds of bond are examined in naming a mode's motion, so it may also stretch others.", "Scattering by magnons is left out.", "The remaining notes are on the crystal's structure and ground state.", "r²SCAN+U can choose the wrong magnetic order, or give one to a crystal that really has none.", "A U can give moments to a compound with one d electron that really has none, as it does the metal SrVO₃, and VO₂, whose ions really pair.", "With a U, an order of the d orbitals can distort a crystal far more than it really does."], "caution": "The crystal's structure or ground state is in some doubt; see the notes after the results.", "values": {"lines_allowed_by_symmetry": 12, "strongest_line_cm-1": null, "strongest_line_percent_of_area": null, "strongest_line_efficiency_1e-9_per_cm_per_sr": null, "total_efficiency_1e-9_per_cm_per_sr": null, "lines": [{"frequency_cm-1": 249, "symmetry": "Ag", "kinetic_energy_and_motion": "O 87%; shifts BO₃ groups"}, {"frequency_cm-1": 251, "symmetry": "Bg", "kinetic_energy_and_motion": "O 86%; shifts BO₃ groups"}, {"frequency_cm-1": 334, "symmetry": "Bg", "kinetic_energy_and_motion": "O 86%"}, {"frequency_cm-1": 344, "symmetry": "Bg", "kinetic_energy_and_motion": "O 96%; turns BO₃ groups"}, {"frequency_cm-1": 395, "symmetry": "Ag", "kinetic_energy_and_motion": "O 98%; turns BO₃ groups"}, {"frequency_cm-1": 493, "symmetry": "Bg", "kinetic_energy_and_motion": "O 77%, B 23%; turns BO₃ groups"}, {"frequency_cm-1": 572, "symmetry": "Bg", "kinetic_energy_and_motion": "O 89%; bends BO₃ groups"}, {"frequency_cm-1": 645, "symmetry": "Ag", "kinetic_energy_and_motion": "O 94%; bends BO₃ groups"}, {"frequency_cm-1": 745, "symmetry": "Bg", "kinetic_energy_and_motion": "B 59%, O 41%; bends BO₃ groups"}, {"frequency_cm-1": 932, "symmetry": "Ag", "kinetic_energy_and_motion": "O 100%; stretches B–O symmetrically"}, {"frequency_cm-1": 1205, "symmetry": "Ag", "kinetic_energy_and_motion": "B 78%, O 22%; stretches B–O antisymmetrically"}, {"frequency_cm-1": 1222, "symmetry": "Bg", "kinetic_energy_and_motion": "B 75%, O 25%; stretches B–O antisymmetrically"}], "optical_modes_by_where_symmetry_allows_them": {"Raman": "5Ag + 7Bg", "infrared": "7Au + 8Bu"}}, "structure": {"cell": {"a": 8.184, "b": 4.633, "c": 5.675, "beta": 118.16}, "sites": [["Ti", "4c", 0.25, 0.25, 0], ["B", "4e", 0, 0.2503, 0.25], ["O", "4e", 0, 0.5467, 0.25], ["O", "8f", 0.1458, 0.0997, 0.2514]], "relaxed_in": "r²SCAN+U (U = 1.4 eV on Ti)", "starting_structure": "a measured one from the Crystallography Open Database"}, "ground_state": {"method": "r²SCAN+U", "program": "dft", "energy_above_hull_meV_per_atom": 0, "magnetic_order": "ferromagnetic", "kind_of_order_is_decided_in_this_method": false}, "notes_on_the_results": {"notes": ["The lines' areas aren't calculated. The DFT code gives a magnet's only in a GGA, and in PBEsol without a U this one has no gap, or almost none.", "A separate calculation of its harmonic spectrum, by frozen waves, found no imaginary mode at its own wavevectors.", "The remaining notes are on the crystal's structure and ground state.", "The crystal's relaxation began in space group R-3c with 10 atoms in the primitive cell, and didn't keep that symmetry.", "The magnetic order is undecided, since the lowest states are too close to rank with confidence.", "The gap depends on the order: in r²SCAN+U and on the same k-points, another state, with opposed spins and no net moment, has a gap that is 0.28 eV wider."]}, "run_times": {"this_property": ["r²SCAN+U finite-difference Γ-point phonons with their ground state (10 atoms, 144 k-points, spin-polarised): 2.0 min on 16 vCPUs (AMD EPYC).", "PBEsol single point (10 atoms, 100 k-points, spin-polarised): 10 s on 4 vCPUs (AMD EPYC).", "Together these used 33 vCPU-minutes."]}}